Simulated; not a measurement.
{"formula": "TlInTe2", "space_group": "I4/mcm", "property": "core-level binding energy in X-ray photoemission", "of": {"line": "Te 3d5/2"}, "method": {"name": "HSE06 without the valence electrons' spin–orbit coupling, with a core electron taken out of one atom in a supercell of 32 atoms, and the valence electrons relaxed (ΔSCF)", "program": "dft", "known_error": "In our tests without moments, this calculation in HSE06 put 15 measured lines of elements past Ti too low by 0.4 to 2.8 eV, so only differences between one element's crystals should be set against measurements."}, "notes": ["The hole leaves the supercell charged. The DFT code adds 0.18 eV for its periodic images, with the electrons' permittivity of 10.8 to 12.1 that it gives in r²SCAN.", "Counted from the valence band's top, an energy tells as much of that top as of the atom's charge, and a spectrum that is counted from the Fermi level would lie higher.", "If the valence band's top is mainly of the p states of Te, spin–orbit coupling would raise it, and the energy with it, by tenths of an eV.", "The energies are the calculation's own, with no measured line to set their scale. In the supercell, the DFT code's search for a lower state of the electrons was off. Satellites, vibrations and surfaces are left out.", "The remaining notes are on the crystal's structure and ground state.", "Without spin–orbit coupling, a narrow gap in r²SCAN+rVV10 of a compound of Sb, Te, Hg or Tl can be too wide as well as too narrow."], "structure": {"cell": {"a": 8.524, "c": 7.22}, "sites": [["Tl", "4a", 0, 0, 0.25], ["In", "4b", 0, 0.5, 0.25], ["Te", "8h", 0.1803, 0.6803, 0]], "relaxed_in": "r²SCAN+rVV10", "starting_structure": "a measured one from the Crystallography Open Database"}, "values": {"binding_energy_from_the_valence_band_top_eV": 569.13, "counted_from": "the valence band's top"}, "ground_state": {"method": "r²SCAN+rVV10", "program": "dft", "energy_above_hull_meV_per_atom": 0, "magnetic_order": "none"}, "notes_on_the_results": {"notes": ["The same calculation in plain r²SCAN gives 571.91 eV. Part of that difference is the core's own, and alike in all of the element's crystals."]}, "run_times": {"this_property": ["HSE06 single point (8 atoms, 32 k-points): 13 s on 16 vCPUs (AMD EPYC).", "r²SCAN DFPT permittivity and Born charges with their ground state (8 atoms, 5×5×5 k-mesh, 8×8×8 k-mesh for the density and further k-points of its own for the field's response): 43 s on 16 vCPUs (AMD EPYC).", "pydefect, image-charge correction: 3 s on 4 vCPUs (Intel Xeon).", "HSE06 ΔSCF core-level binding energy from a ground state and a spin-polarised core-hole run (32 atoms, 2×2×2 k-mesh): 15 min on 32 vCPUs (AMD EPYC).", "r²SCAN+rVV10 single point (8 atoms, 32 k-points): 5 s on 4 vCPUs (Intel Xeon).", "r²SCAN single point (8 atoms, 32 k-points): 10 s on 4 vCPUs (AMD EPYC).", "r²SCAN ΔSCF core-level binding energy from a ground state and a spin-polarised core-hole run (32 atoms, 2×2×2 k-mesh): 37 s on 16 vCPUs (AMD EPYC).", "Together these used 8.4 vCPU-hours."]}}